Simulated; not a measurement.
{"formula": "Pr2SiO4(CN2)", "space_group": "P-1", "property": "band gap", "method": {"name": "HSE06, without phonons or spin–orbit coupling", "program": "our DFT code"}, "notes": ["HSE06's band edges were sought on its k-mesh, at points where the ground state's bands lie at or near their edges, and where its own levels pointed to a narrower gap. So a place that symmetry doesn't fix is usually taken from those bands, and is only rough.", "Real 4f levels can lie within the gap, and absorb light below it.", "Coordinates of k are in the reciprocal axes of the conventional cell.", "The remaining notes are on the crystal's structure and ground state.", "Pr is calculated as trivalent, with its 4f electrons held in the core, so their moment and levels are left out. Its PAW file is pslibrary's, regenerated with an added f projector that was set by agreement with VASP.", "Pr's filled 4f level can really lie above the anions' bands, and narrow the gap greatly. Pr₂O₃'s measured optical gap is 3.9 eV (quoted by Boust et al., arXiv:2110.00400), while in our test HSE06 gave 5.3 with Pr's 4f shell frozen."], "values": {"band_gap_eV": 5.1, "gap_type": "indirect, but nearly direct", "valence_top_at": "zone-boundary point k = (0.5, 0.5, 0.5)", "conduction_bottom_at": "near k = (0.43, 0.3, 0.55)", "least_direct_gap_eV": 5.13, "least_direct_gap_at": "near k = (0.48, 0.31, 0.57)"}, "structure": {"cell": {"a": 6.485, "b": 6.746, "c": 6.784, "alpha": 86.23, "beta": 72.9, "gamma": 74.18}, "sites": [["Pr", "2i", 0.0455, 0.1786, 0.2149], ["Pr", "2i", 0.4362, 0.2637, 0.6696], ["Si", "2i", 0.457, 0.7988, 0.8126], ["C", "2i", 0.0637, 0.6786, 0.3052], ["O", "2i", 0.2252, 0.9836, 0.8852], ["O", "2i", 0.3632, 0.1111, 0.372], ["O", "2i", 0.3866, 0.6333, 0.697], ["O", "2i", 0.4116, 0.2728, 0.0182], ["N", "2i", 0.0217, 0.4334, 0.76], ["N", "2i", 0.1407, 0.7979, 0.3735]], "relaxed_in": "r²SCAN", "starting_structure": "a calculated one from the Materials Project"}, "ground_state": {"method": "r²SCAN", "program": "our DFT code", "energy_above_hull_meV_per_atom": 0, "band_gap_eV": 4.26, "magnetic_order_without_4f_moments": "none"}, "notes_on_the_results": {"notes": ["At their nearest, the two edges' k-points lie 0.20 Å⁻¹ apart."], "on_the_method": {"known_error": "In our tests on crystals other than halides to which it gave 4 to 6 eV, HSE06 missed 14 measured band gaps by 0.4 eV on average, nearly always too narrow, and 28 edges of absorption by as much, either way."}}, "run_times": {"this_property": ["Our DFT code, HSE06 single point with band energies (20 atoms, 3×3×3 k-mesh, bands at 8 k-points): 5.1 min on 16 vCPUs (Intel Xeon)."]}}